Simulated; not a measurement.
{"formula": "K3La3ZrO8", "space_group": "R-3m", "property": "spin–orbit splittings at the band edges", "method": {"name": "r²SCAN with spin–orbit coupling", "program": "dft", "known_error": "In our tests on 11 semiconductors with no atom heavier than tellurium, r²SCAN's split-off energies were typically 5% under the measured ones (in Carrier and Wei, arXiv:cond-mat/0403409), while its gaps are usually too narrow, and its spin splittings have had only one test against measurement (Sakano et al., arXiv:1205.3005)."}, "notes": ["The bands, and so the gap, were made self-consistent with spin–orbit coupling, with no atom moved.", "The crystal has an inversion, which with time reversal keeps every level twofold, so no band's spins are split.", "The remaining notes are on the crystal's structure and ground state.", "The gap in r²SCAN is typically 20 to 30% too narrow, by our tests."], "values": {"r²SCAN_gap_without_the_coupling_eV": 4.05, "r²SCAN_gap_with_the_coupling_eV": 3.97, "valence_top_at": "Γ", "conduction_bottom_at": "Γ", "valence_spin_splitting_meV": 0, "valence_spin_splitting_coefficient_α_eV_Å": 0, "conduction_spin_splitting_meV": 0, "conduction_spin_splitting_coefficient_α_eV_Å": 0}, "structure": {"cell": {"a": 7.205, "c": 18.729}, "sites": [["K", "9d", 0.5, 0, 0.5], ["La", "9e", 0.5, 0, 0], ["Zr", "3a", 0, 0, 0], ["O", "6c", 0, 0, 0.2693], ["O", "18h", 0.1478, 0.8522, 0.0587]], "relaxed_in": "r²SCAN", "starting_structure": "a calculated one from the Alexandria database"}, "ground_state": {"method": "r²SCAN", "program": "dft", "energy_above_hull_meV_per_atom": 43, "magnetic_order": "none"}, "notes_on_the_results": {"notes": ["Without the coupling, neither edge is a threefold level that lies clear of the other bands, so no split-off energy is given."]}, "run_times": {"this_property": ["r²SCAN+SOC single point with band energies (15 atoms, 50 k-points, with a search for the band edges over many further k-points): 24 s on 16 vCPUs (Intel Xeon)."]}}